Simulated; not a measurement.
{"formula": "Na2Ca3I8", "space_group": "C2/m", "property": "relaxed structure and formation energy", "method": {"name": "r²SCAN+rVV10", "program": "our DFT code"}, "notes": ["The values with spin–orbit coupling rest on a further run, with no atom moved. All the others leave it out. In our tests on six compounds, our DFT code and VASP differed by 0.01 eV per atom on average in the coupling's effect on the formation energy.", "The hull is built from a list of measured and predicted phases of these elements, in the same method. Most of those were relaxed by a learned potential and then loosely by DFT, which in a few left the potential's cell as it was.", "A label such as Ca1 counts that element's sites, in the structure's order.", "The formation energy is relative to bcc Na, fcc Ca and solid I₂.", "Our list of phases has no other structure of this formula, so none was compared.", "The gap of a halide in r²SCAN+rVV10 is typically 25 to 35% too narrow, by our tests.", "With spin–orbit coupling a gap in r²SCAN+rVV10 is usually too narrow, so it needn't be nearer the real one than the gap without."], "caution": "Some of these results are doubtful; see the notes after them.", "structure": {"cell": {"a": 14.514, "b": 9.037, "c": 7.749, "beta": 91.28}, "sites": [["Na", "4i", 0.274, 0, 0.9816], ["Ca", "2a", 0, 0, 0], ["Ca", "4h", 0, 0.2548, 0.5], ["I", "4i", 0.1226, 0, 0.3357], ["I", "4i", 0.3758, 0, 0.64], ["I", "8j", 0.1256, 0.2373, 0.8347]], "relaxed_in": "r²SCAN+rVV10", "before_relaxation": {"source": "a calculated one from the Alexandria database", "space_group": "C2/m", "cell": {"a": 15.397, "b": 9.14, "c": 7.995, "beta": 97.61}, "sites": [["Na", "4i", 0.2814, 0, 0.9261], ["Ca", "2a", 0, 0, 0], ["Ca", "4h", 0, 0.2526, 0.5], ["I", "4i", 0.1128, 0, 0.3573], ["I", "4i", 0.3823, 0, 0.6144], ["I", "8j", 0.121, 0.2356, 0.8563]]}}, "values": {"formation_energy_eV_per_atom": -1.706, "energy_above_hull_meV_per_atom": 27, "cohesive_energy_eV_per_atom": 3.29, "band_gap_eV": 4.25, "gap_is_direct": false, "least_direct_gap_eV": 4.26, "density_g_per_cm3": 3.86, "volume_Å3_per_atom": 39.08, "magnetic_order": "none", "formation_energy_with_spin_orbit_eV_per_atom": -1.688, "band_gap_with_spin_orbit_eV": 3.94, "least_direct_gap_with_spin_orbit_eV": 3.96, "dimensions_of_bonding": 3, "is_polar": false, "nearest_neighbours_Å": {"Na–I": 3.06, "Ca–I": 3.07}, "neighbours": {"Na": "6 I at 3.06 to 3.55 Å [NaI₆ octahedron, uneven bonds, angles 82 to 100°]", "Ca1": "6 I (4 at 3.11 and 2 at 3.12 Å) [CaI₆ octahedron]", "Ca2": "6 I (2 at 3.07, 2 at 3.14 and 2 at 3.19 Å) [CaI₆ octahedron, angles 87 to 95°]", "I1": "3 Ca (1 at 3.12 and 2 at 3.19 Å) and 1 Na at 3.55 Å", "I2": "1 Na at 3.06 Å and 2 Ca at 3.07 Å", "I3": "2 Ca at 3.11 and 3.14 Å and 2 Na at 3.11 and 3.23 Å"}, "shortest_distances_of_other_pairs_Å": {"Na–Ca": 3.98}, "lowest_mixture_of_other_formulas": [{"formula": "CaI2", "space_group": "P-3m1", "share_of_atoms": 0.692, "formation_energy_eV_per_atom": -1.849, "structure_is_from": "the Materials Project"}, {"formula": "NaI", "space_group": "Fm-3m", "share_of_atoms": 0.308, "formation_energy_eV_per_atom": -1.472, "structure_is_from": "the Materials Project"}], "energy_above_that_mixture_meV_per_atom": 27}, "notes_on_the_results": {"notes": ["DFT reaches this structure both by itself and after a learned potential has taken the relaxation's first steps. No distortion of lower symmetry was looked for, except any that an order of spins or orbitals brings, so the crystal may be unstable against one.", "The crystal's relaxation moved far from the starting structure.", "Through its 6 I, Na shares a face with 1 Ca, edges with 2 Na, and corners with 10 Ca. Through its 6 I, Ca1 shares faces with 2 Na, edges with 4 Ca, and corners with 4 Na. Through its 6 I, Ca2 shares edges with 4 Ca, and corners with 8 Na.", "No moments survive from a start with parallel spins.", "The band gap is indirect, from Γ to a point near k = (0.77, 0, −0.48). The least direct gap lies at Γ. Here k is in the reciprocal axes of the conventional cell."], "on_the_method": {"known_error": "On compounds with a large volume per atom in our tests, it missed measured formation enthalpies by 0.06 eV per atom and volumes by 1.7% on average. Its competing phases and elements may have used any of our builds. Put on one zero, their energies agreed within 0.13 meV per atom in nine of ten, but about one magnetic run in fifty ended in another state."}}, "run_times": {"relaxation_and_ground_state": ["The learned potential PET-MAD, first guess at the structure, which DFT may not use (13 atoms): 10 s on 4 vCPUs (Intel Xeon).", "Our DFT code, r²SCAN+rVV10 single point, 2 runs (13 atoms, 24 k-points, spin-polarised): 17 to 28 s each on 16 vCPUs (Intel Xeon).", "Our DFT code, r²SCAN+rVV10 single point (13 atoms, 18 k-points): 6 s on 4 vCPUs (AMD EPYC).", "Our DFT code, r²SCAN+rVV10 relaxation, 5 runs (13 atoms): from 4 s (18 k-points, 2 steps) to 14 s (18 k-points, 7 steps) on 16 vCPUs, summing to 49 s.", "Our DFT code, r²SCAN+rVV10 single point with band energies, 2 runs (13 atoms, 24 k-points): 13 s (bands at 26 k-points) and 23 s (bands at 76 k-points) on 16 vCPUs (Intel Xeon).", "Our DFT code, r²SCAN+rVV10+SOC single point with band energies, 2 runs (13 atoms, 18 k-points): 13 s (with a search for the band edges over many further k-points) and 14 s (bands at 11 k-points) on 16 vCPUs.", "Together these used 43 vCPU-minutes."]}}